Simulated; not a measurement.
{"material": "Cu3P", "space_group": "P6_3cm (185)", "method": "Plane-wave PAW DFT in our DFT code, on a perfect, fully ordered crystal, which may really be disordered, or stable only at another pressure or temperature. The main method, r²SCAN, relaxed it at 0 K within its space group, and searched its primitive cell for a lower electronic or magnetic state. Its Fermi surface is in r²SCAN, PBEsol, LAK (the meta-GGA of Lebeda, Aschebrock and Kümmel) and HSE06, all from that structure and any moments, with no further search. Spin–orbit coupling is left out unless it's named. The interpolated bands were cut into sheets at a row of energies, for a thermal mean at 295 K, and Chambers's formula was summed over the electrons' semiclassical orbits on them, without magnetic breakdown. Except in any section on phonons, the scattering isn't calculated. Every state is assumed to have either the same mean free path λ or the same relaxation time, whose size then cancels from the weak-field Hall coefficient. In r²SCAN, PBEsol, LAK and HSE06 the sheets are the program's coarser ones, since the run with the usual ones failed. The Hall tensors for assumed scattering in r²SCAN, PBEsol, LAK and HSE06, at 295 K, and any bands' parts of them, come instead from further runs, in which our own code summed the weak-field limit of Chambers's formula over the sheets' triangles, with no orbits. Those sheets were cut at the usual accuracy, though in PBEsol, LAK and HSE06 without the program's optional refinement.", "definitions": "The Hall tensor R is that of E = (R B) × J, and is negative for electrons. Its mean is a third of its trace. The Hall density is 1/|eR|, from that mean, and counts the carriers only for a single round pocket. ρλ is the resistivity times an equal path, and its mean is that of the mean conductivity. The Hall mobility is the size of the mean R over the mean resistivity, so in an anisotropic metal it mixes directions. It's left out where the anisotropy is extreme, or puts it above the mobility for every choice of axes. The ballistic conductance is per area of the named plane. x lies along a, y in the plane of a and b, and z at right angles to both.", "tests": "Our tests, as shares of a Hall tensor's largest component (or of 0.5e-10 m³/C, if that is more), for assumed scattering: in the main method, finer meshes and sheets moved about 4,000 metals' tensors at 0 K by a median 0.3%, about one in 100 by over 10%, and the worst by 56%. Our own sum over the triangles stands in for the orbits where the usual sheets failed, where ρλ differs over tenfold between directions, or where the tensors at 0 and 295 K lie very far apart. In PBEsol, VASP with BoltzTraP2 repeated 131 cells of up to 8 atoms within a median 2.5% for equal paths and 5% for equal times, though a tenth were over about 20% off, and the worst 73%. The finer settings moved the mean transverse magnetoresistance at 100 T nm by a median 0.3% of itself and up to 20%, where it's over 0.001%. HSE06's k-mesh is twice as coarse as the others', and neither it nor the phonons' meshes were tested.", "lab_check": "Our Hall coefficients missed their lab check, which was fixed beforehand for equal paths. In 15 nonmagnetic compounds at room temperature, two of them silicides and none an aluminide, the main method's differed from the measured ones by a median 59%, with one sign wrong, and 5 of 14 elements' signs were wrong too. For equal times the compounds' differed by 57%, with no sign wrong. With the phonons' own scattering they differed by 39%, with no sign wrong, in the 14 that gave a value. Most of the measurements are of films or were read off figures, and three doubtful ones were left out. Other studies of three of our worst misses, which we looked for only afterwards, differ from those used by up to tenfold and lie nearer to ours, so these figures may overstate our errors up to twofold.", "doubts": ["Some of these results are doubtful; see the notes after them."], "with_the_phonons'_scattering": "Its phonons weren't calculated, so its stability is unchecked too.", "Hall_coefficient_at_295_K_for_assumed_scattering_1e-10_m3_C": {"r²SCAN": {"equal_mean_free_paths": {"field along a": 31.6, "field along c": 113.0, "mean": 58.7}, "equal_relaxation_times": {"field along a": -8.98, "field along c": 55.2, "mean": 12.4}}, "PBEsol": {"equal_mean_free_paths": {"field along a": 22.7, "field along c": 92.4, "mean": 45.9}, "equal_relaxation_times": {"field along a": -6.11, "field along c": 45.5, "mean": 11.1}}, "LAK": {"equal_mean_free_paths": {"field along a": 29.5, "field along c": 116.0, "mean": 58.4}, "equal_relaxation_times": {"field along a": -15.9, "field along c": 57.0, "mean": 8.44}}, "HSE06": {"equal_mean_free_paths": {"field along a": 38.1, "field along c": 150.0, "mean": 75.3}, "equal_relaxation_times": {"field along a": -18.7, "field along c": 81.8, "mean": 14.8}}}, "its_mean_for_equal_paths": {"sign": "All 4 methods with a value have it positive, though they share that assumption.", "range_across_methods_1e-10_m3_C": 29.4, "as_percent_of_their_mean_size": 49.0}, "from_that_mean": {"r²SCAN": {"sign": "as of holes", "Hall_density_1e22_per_cm3": 0.106, "Hall_density_per_atom": 0.0131, "Hall_mobility_for_each_nm_of_path_cm2_V_s": 8.69}, "PBEsol": {"sign": "as of holes", "Hall_density_1e22_per_cm3": 0.136, "Hall_density_per_atom": 0.0167, "Hall_mobility_for_each_nm_of_path_cm2_V_s": 7.97}, "LAK": {"sign": "as of holes", "Hall_density_1e22_per_cm3": 0.107, "Hall_density_per_atom": 0.0131, "Hall_mobility_for_each_nm_of_path_cm2_V_s": 7.96}, "HSE06": {"sign": "as of holes", "Hall_density_1e22_per_cm3": 0.0828, "Hall_density_per_atom": 0.0102, "Hall_mobility_for_each_nm_of_path_cm2_V_s": 8.9}}, "by_band_in_r²SCAN_for_equal_paths": {"about": "The bands near the Fermi level, upwards in energy, but for those with next to no part. Two that a screw axis sticks together on a face of the zone count as one.", "bands": [{"percent_of_the_conductivity": 4.1, "part_of_the_mean_Hall_coefficient_1e-10_m3_C": 6.49}, {"percent_of_the_conductivity": 59.3, "part_of_the_mean_Hall_coefficient_1e-10_m3_C": 67.0}, {"percent_of_the_conductivity": 36.6, "part_of_the_mean_Hall_coefficient_1e-10_m3_C": -14.8}]}, "magnetoresistance": {"about": "The rise of the resistivity in a field, in % and to no finer than 0.001, for equal paths. It depends only on the field times the path. A mean is over fields and currents along x, y and z. These values have no lab check.", "transverse_mean": {"r²SCAN": {"100 T nm": 6.7, "1000 T nm": 140.0}, "PBEsol": {"100 T nm": 6.4, "1000 T nm": 130.0}, "LAK": {"100 T nm": 7.3, "1000 T nm": 140.0}, "HSE06": {"100 T nm": 7.6, "1000 T nm": 160.0}}, "longitudinal_mean": {"r²SCAN": {"100 T nm": 3.7, "1000 T nm": 37.0}, "PBEsol": {"100 T nm": 3.3, "1000 T nm": 35.0}, "LAK": {"100 T nm": 4.1, "1000 T nm": 37.0}, "HSE06": {"100 T nm": 4.3, "1000 T nm": 40.0}}, "in_r²SCAN_at_100_T_nm": {"field along x": {"current along x": 3.6, "current along y": 6.4, "current along z": 6.9}, "field along y": {"current along x": 6.3, "current along y": 3.9, "current along z": 7.1}, "field along z": {"current along x": 6.8, "current along y": 6.8, "current along z": 3.7}}}, "Fermi_surface": {"r²SCAN": {"rho_lambda_1e-16_ohm_m2": {"along a": 64.5, "along c": 74.8, "mean": 67.6}, "mean_speed_1e5_m_s": 6.09, "ballistic_conductance_1e15_S_m2": {"(0001)": 0.103, "(10-10)": 0.113, "(11-20)": 0.114, "(10-11)": 0.11}}, "PBEsol": {"rho_lambda_1e-16_ohm_m2": {"along a": 53.9, "along c": 66.8, "mean": 57.6}, "mean_speed_1e5_m_s": 5.84, "ballistic_conductance_1e15_S_m2": {"(0001)": 0.116, "(10-10)": 0.134, "(11-20)": 0.135, "(10-11)": 0.13}}, "LAK": {"rho_lambda_1e-16_ohm_m2": {"along a": 69.2, "along c": 83.4, "mean": 73.4}, "mean_speed_1e5_m_s": 5.95, "ballistic_conductance_1e15_S_m2": {"(0001)": 0.0938, "(10-10)": 0.104, "(11-20)": 0.106, "(10-11)": 0.101}}, "HSE06": {"rho_lambda_1e-16_ohm_m2": {"along a": 81.5, "along c": 91.7, "mean": 84.7}, "mean_speed_1e5_m_s": 6.93, "ballistic_conductance_1e15_S_m2": {"(0001)": 0.0834, "(10-10)": 0.0895, "(11-20)": 0.0903, "(10-11)": 0.088}}}, "at_0_K": {"Hall_coefficient_1e-10_m3_C": {"r²SCAN": {"equal_mean_free_paths": {"field along a": 35.5, "field along c": 129.0, "mean": 66.5}, "equal_relaxation_times": {"field along a": -6.7, "field along c": 63.9, "mean": 16.8}}, "PBEsol": {"equal_mean_free_paths": {"field along a": 28.7, "field along c": 104.0, "mean": 53.8}, "equal_relaxation_times": {"field along a": -4.62, "field along c": 49.3, "mean": 13.4}}, "LAK": {"equal_mean_free_paths": {"field along a": 36.1, "field along c": 143.0, "mean": 71.7}, "equal_relaxation_times": {"field along a": -12.1, "field along c": 73.8, "mean": 16.5}}, "HSE06": {"equal_mean_free_paths": {"field along a": 43.6, "field along c": 177.0, "mean": 88.2}, "equal_relaxation_times": {"field along a": -15.4, "field along c": 100.0, "mean": 23.2}}}, "largest_change_of_a_component_with_finer_meshes_and_sheets_in_r²SCAN": {"equal_mean_free_paths": {"1e-10_m3_C": 0.21, "percent_of_the_largest_component": 0.2}, "equal_relaxation_times": {"1e-10_m3_C": 0.27, "percent_of_the_largest_component": 0.4}}}, "copper_calculated_likewise": {"Hall_coefficient_at_295_K_1e-10_m3_C": {"with_the_phonons'_scattering": {"r²SCAN": -0.399, "PBEsol": -0.389, "RPBE": -0.477}, "equal_mean_free_paths": {"r²SCAN": -0.357, "PBEsol": -0.358, "LAK": -0.35, "HSE06": -0.375}, "equal_relaxation_times": {"r²SCAN": -0.452, "PBEsol": -0.453, "LAK": -0.444, "HSE06": -0.472}}, "transverse_magnetoresistance_at_100_T_nm_percent": {"r²SCAN": 0.027, "PBEsol": 0.027, "LAK": 0.027, "HSE06": 0.028}}, "structure_in_r²SCAN": {"conventional_cell": {"lengths_A": [6.9078, 6.9078, 7.1281], "angles_deg": [90.0, 90.0, 120.0]}, "primitive_vectors_A": [[6.9078, 0.0, 0.0], [-3.4539, 5.9824, 0.0], [0.0, 0.0, 7.1281]], "fractional_sites": [["Cu", 0.0, 0.0, 0.0002], ["Cu", 0.0, 0.0, 0.5002], ["Cu", 0.3333, 0.6667, 0.1379], ["Cu", 0.6667, 0.3333, 0.6379], ["Cu", 0.3333, 0.6667, 0.6379], ["Cu", 0.6667, 0.3333, 0.1379], ["Cu", 0.2723, 0.0, 0.2501], ["Cu", 0.0, 0.2723, 0.2501], ["Cu", 0.7277, 0.7277, 0.2501], ["Cu", 0.7277, 0.0, 0.7501], ["Cu", 0.0, 0.7277, 0.7501], ["Cu", 0.2723, 0.2723, 0.7501], ["Cu", 0.3829, 0.0, 0.9013], ["Cu", 0.0, 0.3829, 0.9013], ["Cu", 0.6171, 0.6171, 0.9013], ["Cu", 0.6171, 0.0, 0.4013], ["Cu", 0.0, 0.6171, 0.4013], ["Cu", 0.3829, 0.3829, 0.4013], ["P", 0.331, 0.0, 0.5763], ["P", 0.0, 0.331, 0.5763], ["P", 0.669, 0.669, 0.5763], ["P", 0.669, 0.0, 0.0763], ["P", 0.0, 0.669, 0.0763], ["P", 0.331, 0.331, 0.0763]]}, "notes_on_the_results": {"doubts": ["For a field along at least one axis, the Hall coefficient's sign depends on the scattering."]}, "run_times": ["r²SCAN relaxation of the crystal, with a search for lower electronic states, in our DFT code (24 atoms): 479 s on 32 vCPUs (Intel Xeon).", "r²SCAN Fermi sheets at 295 K, with their orbits in a magnetic field, in our DFT code, in which at least one calculation stopped for want of memory: 140 s on 16 vCPUs (AMD EPYC).", "r²SCAN Fermi sheets at 295 K, with their orbits in a magnetic field, in our DFT code (24 atoms): 106 s on 16 vCPUs (AMD EPYC).", "r²SCAN Fermi sheets at 0 K, with their orbits in a magnetic field, in our DFT code, 2 runs (24 atoms): 193 to 307 s each on 16 vCPUs (AMD EPYC, Intel Xeon).", "PBEsol Fermi sheets at 295 K, with their orbits in a magnetic field, in our DFT code, in which at least one calculation stopped for want of memory: 311 s on 16 vCPUs (Intel Xeon).", "PBEsol Fermi sheets at 295 K, with their orbits in a magnetic field, in our DFT code (24 atoms): 177 s on 16 vCPUs (AMD EPYC 9755).", "PBEsol Fermi sheets at 0 K, with their orbits in a magnetic field, in our DFT code (24 atoms): 81 s on 16 vCPUs (Intel Xeon).", "LAK Fermi sheets at 295 K, with their orbits in a magnetic field, in our DFT code, in which at least one calculation stopped for want of memory: 132 s on 16 vCPUs (AMD EPYC 9R45).", "LAK Fermi sheets at 295 K, with their orbits in a magnetic field, in our DFT code (24 atoms): 255 s on 16 vCPUs (AMD EPYC 9755).", "LAK Fermi sheets at 0 K, with their orbits in a magnetic field, in our DFT code (24 atoms): 156 s on 16 vCPUs (Intel Xeon).", "HSE06 Fermi sheets at 295 K, with their orbits in a magnetic field, in our DFT code, in which at least one calculation stopped for want of memory: 851 s on 16 vCPUs (Intel Xeon).", "HSE06 Fermi sheets at 295 K, with their orbits in a magnetic field, in our DFT code (24 atoms): 551 s on 16 vCPUs (AMD EPYC 9755).", "HSE06 Fermi sheets at 0 K, with their orbits in a magnetic field, in our DFT code (24 atoms): 746 s on 16 vCPUs (AMD EPYC 9755).", "r²SCAN Fermi sheets at 295 K, for the sum over their triangles, in our DFT code (24 atoms): 1,174 s on 16 vCPUs (Intel Xeon).", "PBEsol Fermi sheets at 295 K, for the sum over their triangles, in our DFT code (24 atoms): 70 s on 16 vCPUs (AMD EPYC).", "LAK Fermi sheets at 295 K, for the sum over their triangles, in our DFT code (24 atoms): 199 s on 16 vCPUs (Intel Xeon).", "HSE06 Fermi sheets at 295 K, for the sum over their triangles, in our DFT code (24 atoms): 268 s on 16 vCPUs (AMD EPYC)."]}